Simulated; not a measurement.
{"formula": "MnHfTaO6", "space_group": "P4_2nm", "property": "refractive index and optical absorption", "method": {"name": "r²SCAN+U by independent particles, moved to HSE06's gap, without excitons, local fields, phonons or spin–orbit coupling", "program": "dft", "known_error": "We have no test on magnets, and in our tests on 54 other crystals with direct gaps over 1.2 eV, it missed the refractive index measured below the gap by 3% on average."}, "notes": ["The onsets share the error of HSE06's gap. In our tests on 44 magnetic insulators of 3d metals, HSE06 missed the measured gap, mostly an edge of absorption, by 0.7 eV on average, and was usually too wide.", "The remaining notes are on the crystal's structure and ground state.", "In our tests on oxides, the gap in r²SCAN with a U missed measured ones by 0.5 eV on average, and was about as often too wide as too narrow.", "r²SCAN+U can choose the wrong magnetic order, or give one to a crystal that really has none."], "caution": "Some of these results are doubtful; see the notes after them.", "values": {"refractive_index_at_long_wavelengths": 2.15, "electronic_permittivity": 4.61, "refractive_index_at_589_nm": 2.22, "refractive_index_at_589_nm_by_polarisation": {"across c": 2.15, "along c": 2.35}, "birefringence_at_long_wavelengths": 0.189, "birefringence_at_589_nm": 0.206, "abbe_number": 18, "onset_of_direct_absorption_at_1_per_μm_eV": 2.83, "onset_above_band_gap_eV": 0.05, "onset_of_direct_absorption_at_10_per_μm_eV": 4.27, "direct_absorption_at_589_nm_per_μm": 0, "efficiency_of_an_ideal_solar_cell_0.5_μm_thick_by_direct_absorption_percent": 3.8}, "structure": {"cell": {"a": 4.782, "c": 9.186}, "sites": [["Mn", "2a", 0, 0, 0], ["Hf", "2a", 0, 0, 0.3327], ["Ta", "2a", 0, 0, 0.6655], ["O", "4c", 0.1899, 0.1899, 0.5096], ["O", "4c", 0.1883, 0.1883, 0.8368], ["O", "4c", 0.1994, 0.1994, 0.1625]], "relaxed_in": "r²SCAN+U (U = 1.7 eV on Mn)", "starting_structure": "a calculated one from the Alexandria database"}, "ground_state": {"method": "r²SCAN+U", "program": "dft", "energy_above_hull_meV_per_atom": 39, "magnetic_order": "antiferromagnetic"}, "notes_on_the_results": {"notes": ["Every transition is moved up by 1.52 eV, which makes the least direct gap 2.79 eV, as in HSE06. That is also its band gap, to within 0.02 eV.", "The transition across r²SCAN+U's least direct gap is forbidden or nearly so: its Kane energy 2|p|²/m is under 0.01 eV. No transition at that point up to 3.0 eV higher has a mean Kane energy of 1 eV.", "The polarisations' onsets lie close together: their spread, from where one reaches 1 per μm to where all do, is 0.02 eV.", "Up to 10 eV, the mean ε₂, smoothed, has peaks of 0.58 at 2.9 eV, 3.1 at 5.3 eV, 6.4 at 6.7 eV and 4.5 at 8.8 eV.", "Sunlight (AM1.5G) offers 3.3 mA/cm² above the band gap of 2.77 eV, of which a film 500 nm thick on a mirror, with no reflection at its front, absorbs 1.7. With only the radiative loss of a perfect absorber with that gap, a film's efficiency would be 3.8%. That is as uncertain as the absorption near the edge.", "The shift exceeds the gap that it corrects, so the strength of the absorption near the edge is uncertain. Where that absorption is strong, the index is uncertain too, even at long wavelengths. In a magnet one shift for all transitions is crude, and those within an ion's own shell, which colour many such crystals, are missing.", "The order of its spins splits polarisations that the given structure makes alike, so the spread of the onsets is unsure, and the birefringence may owe something to that order."]}, "run_times": {"this_property": ["HSE06 single point with band energies (36 atoms, 45 k-points, bands at 10 k-points, spin-polarised): 3.8 min on 32 vCPUs (AMD EPYC).", "r²SCAN+U single point with independent-particle optics, 2 runs (36 atoms, 96 k-points, spin-polarised): 2.2 min (1 k-point for the optics, 105 empty bands) and 70 min (156 empty bands) on 16 vCPUs (AMD EPYC).", "Together these used 21 vCPU-hours."]}}